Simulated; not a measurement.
{"formula": "LaTi2Al20", "space_group": "Fd-3m", "property": "relaxed structure and ground state", "method": {"name": "vdW-DF2", "program": "VASP 6.6.1", "in_general": "The crystal is relaxed with density functional theory in VASP, a plane-wave PAW code, using vdW-DF2, a nonlocal van der Waals functional, with spin. DFT starts from a learned potential's guess (PET-MAD or PET-OMat) where that lies near the starting structure, and from the starting structure too where the guess goes far. A few collinear magnetic orders are tried wherever a moment survives, and the relaxation keeps the starting symmetry unless such an order lowers it. All this is at 0 K, for perfectly ordered crystals, without zero-point energy, spin–orbit coupling or a Hubbard U. VASP gives the energies, forces and stresses, and our own optimiser moves the atoms and the cell, with the stress corrected for the finite cutoff."}, "values": {"volume_Å3_per_atom": 18.15, "density_g_per_cm3": 3.08, "formation_energy_eV_per_atom": -0.254, "band_gap_eV": 0.0, "magnetic_order": "none"}, "structure": {"origin_choice": 2, "cell": {"a": 14.948}, "sites": [["La", "8a", 0.125, 0.125, 0.125], ["Ti", "16d", 0.5, 0.5, 0.5], ["Al", "16c", 0, 0, 0], ["Al", "48f", 0.4857, 0.125, 0.125], ["Al", "96g", 0.0589, 0.0589, 0.3251]], "relaxed_in": "vdW-DF2", "starting_structure": "a measured one from the Crystallography Open Database", "before_relaxation": {"space_group": "Fd-3m", "origin_choice": 2, "cell": {"a": 14.771}, "sites": [["La", "8a", 0.125, 0.125, 0.125], ["Ti", "16d", 0.5, 0.5, 0.5], ["Al", "16c", 0, 0, 0], ["Al", "48f", 0.4871, 0.125, 0.125], ["Al", "96g", 0.0591, 0.0591, 0.3256]]}}, "measured": ["Measured at 298 K: a = 14.771 Å (Kangas et al., Journal of Solid State Chemistry, 2012; COD 1562862). The relaxed volume is 3.6% larger. In the measured cell, the relaxed fractional coordinates put every atom within 0.03 Å of its measured place."], "notes_on_the_results": {"notes": ["Relaxed LaTi₂Al₂₀: space group Fd-3m, 46 atoms in the primitive cell, 18.15 Å³ per atom, 3.08 g/cm³", "Neighbours: La has 16 Al (4 at 3.24 and 12 at 3.30 Å). Ti has 12 Al (6 at 2.65 and 6 at 2.90 Å) [icosahedron]. Al1 has 12 Al at 3.19 Å and 2 La at 3.24 Å. Al2 has 2 Ti at 2.65 Å and 10 Al (2 at 2.78, 4 at 2.93 and 4 at 2.94 Å). Al3 has 10 Al at 2.78 to 3.19 Å, 1 Ti at 2.90 Å and 1 La at 3.30 Å.", "Formation energy: −0.254 eV per atom, from double hcp La (space group P6_3/mmc), hcp Ti (space group P6_3/mmc) and fcc Al (space group Fm-3m).", "Magnetism: no moments survive from a start with parallel spins.", "Band gap (vdW-DF2): none, so it is a metal. The density of states at the Fermi level, averaged over about 0.1 eV, is 0.28 per eV per atom."]}, "run_times": {"this_calculation": ["The learned potential PET-MAD, first guess at the structure, which DFT may not use (46 atoms): 7 s on 4 vCPUs (AMD EPYC).", "VASP, vdW-DF2 single point, 2 runs (46 atoms): 2.2 min (2×2×2 k-mesh, spin-polarised, light settings) and 3.2 min (4×4×4 k-mesh) on 32 vCPUs (Intel Xeon).", "The learned potential PET-OMat, finite-difference Hessian to precondition DFT's relaxation (46 atoms): 8 s on 4 vCPUs (Intel Xeon).", "VASP, vdW-DF2 relaxation (46 atoms, 3×3×3 k-mesh, 4 steps): 6.4 min on 32 vCPUs (Intel Xeon).", "VASP, vdW-DF2 single point with band energies (46 atoms, 4×4×4 k-mesh, bands at 22 k-points): 8.2 min on 32 vCPUs (Intel Xeon).", "Together these used 11 vCPU-hours."]}}